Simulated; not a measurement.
{"formula": "Rb3Sm(BO3)2", "space_group": "P-3m1", "property": "refractive index and optical absorption", "method": {"name": "r²SCAN by independent particles, moved to HSE06's gap, without excitons, local fields, phonons or spin–orbit coupling", "program": "our DFT code", "known_error": "We have no test with 4f electrons held in the core, and in our tests on 54 other crystals with direct gaps over 1.2 eV, it missed the refractive index measured below the gap by 3% on average."}, "notes": ["The 4f electrons of Sm are held in the core, so every transition from or to them is missing, and the real crystal can absorb light below these onsets.", "The remaining notes are on the crystal's structure and ground state.", "Sm is calculated as trivalent, with its 4f electrons held in the core, so their moment and levels are left out. Its PAW file is pslibrary's, regenerated with an added f projector that was set by agreement with VASP.", "Sm's empty 4f level may really lie below the conduction band, and narrow the gap.", "The gap in r²SCAN is usually too narrow, unless a real 4f level lies inside it."], "structure": {"cell": {"a": 5.679, "c": 7.118}, "sites": [["Rb", "1a", 0, 0, 0], ["Rb", "2d", "1/3", "2/3", 0.2479], ["Sm", "1b", 0, 0, 0.5], ["B", "2d", "1/3", "2/3", 0.6947], ["O", "6i", 0.1923, 0.8077, 0.6943]], "relaxed_in": "r²SCAN", "starting_structure": "a calculated one from the Alexandria database"}, "values": {"refractive_index_at_long_wavelengths": 1.65, "electronic_permittivity": 2.72, "refractive_index_at_589_nm": 1.67, "refractive_index_at_589_nm_by_polarisation": {"across c": 1.68, "along c": 1.64}, "birefringence_at_long_wavelengths": 0.042, "birefringence_at_589_nm": 0.045, "abbe_number": 54, "onset_of_direct_absorption_at_1_per_μm_eV": 5.49, "onset_above_band_gap_eV": 1.11, "onset_of_direct_absorption_at_10_per_μm_eV": 6.79, "direct_absorption_at_589_nm_per_μm": 0, "efficiency_of_an_ideal_solar_cell_0.5_μm_thick_by_direct_absorption_percent": 0.0}, "ground_state": {"method": "r²SCAN", "program": "our DFT code", "energy_above_hull_meV_per_atom": 0, "magnetic_order_without_4f_moments": "none"}, "notes_on_the_results": {"notes": ["Every transition is moved up by 1.05 eV, which makes the least direct gap 4.37 eV, as in HSE06. That is also its band gap.", "The transition across r²SCAN's least direct gap, at Γ, is forbidden or nearly so: its Kane energy 2|p|²/m is under 0.01 eV. The first transition at that point whose mean Kane energy is 1 eV or more lies 2.36 eV higher.", "Direct absorption that is under 1 per μm, but can still matter in a thick piece, begins at the least direct gap of 4.37 eV.", "Some polarisation reaches 1 per μm at 5.40 eV, and at 6.16 eV all of them do, a spread of 0.75 eV. By axis, it is first reached at 5.40 eV across c and 6.16 eV along c.", "Up to 11 eV, the mean ε₂, smoothed by 0.1 eV, has peaks of 2.4 at 8.2 eV and 3.7 at 10.0 eV.", "The onsets share the error of HSE06's gap. In our tests on crystals other than halides to which it gave 4 to 6 eV, HSE06 missed 14 measured band gaps by 0.4 eV on average, nearly always too narrow, and 28 edges of absorption by as much, either way."]}, "run_times": {"this_property": ["Our DFT code, HSE06 single point with band energies (12 atoms, 36 k-points, bands at 2 k-points): 31 s on 16 vCPUs (Intel Xeon).", "Our DFT code, r²SCAN single point with independent-particle optics (12 atoms, 100 k-points, 86 bands, k·p interpolation between the k-points): 37 s on 4 vCPUs (Intel Xeon).", "Our DFT code, r²SCAN single point with independent-particle optics (12 atoms, 100 k-points, 1 k-point for the optics, 26 empty bands): 12 s on 4 vCPUs (Intel Xeon).", "Together these used 12 vCPU-minutes."]}}